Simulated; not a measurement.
{"formula": "ZnAlPSe", "space_group": "R3m", "property": "effective masses", "method": {"name": "r²SCAN without spin–orbit coupling or phonons, as the bare bands' conductivity masses, averaged over each edge's carriers at 300 K", "program": "The DFT code and BoltzTraP2 26.3.1", "known_error": "In our tests against HSE06 with spin–orbit coupling, r²SCAN's mean masses were 8% off for the electrons of 12 semiconductors and 13% off for the holes of nine, which were mostly too light."}, "notes": ["A carrier's mass is the harmonic mean over directions.", "The distance to the next band is the least at one k-point, among the states within 0.1 eV of the edge.", "Spin–orbit coupling splits a degenerate valence top, and can make the holes' density-of-states mass lighter.", "Coordinates of k are in the reciprocal axes of the conventional cell.", "The remaining notes are on the crystal's structure and ground state.", "The gap in r²SCAN is typically 20 to 30% too narrow, by our tests."], "structure": {"cell": {"a": 3.924, "c": 19.339}, "sites": [["Zn", "3a", 0, 0, 0], ["Al", "3a", 0, 0, 0.4908], ["P", "3a", 0, 0, 0.1207], ["Se", "3a", 0, 0, 0.6171]], "relaxed_in": "r²SCAN", "starting_structure": "a calculated one, made by putting other elements into a structure from the Materials Project or the Crystallography Open Database and relaxing it with the learned potential PET-OMat"}, "values": {"electron_mass_mₑ": 0.38, "electron_masses_by_direction_mₑ": {"in the ab plane": 0.37, "along c": 0.39}, "electron_density_of_states_mass_mₑ": 0.85, "effective_density_of_conduction_states_at_300_K_per_cm3": 2e+19, "conduction_bottom_at": "zone-boundary point k = (0, 0.5, 1)", "distance_to_the_next_conduction_band_eV": 0.47, "hole_mass_mₑ": 0.62, "hole_masses_by_direction_mₑ": {"in the ab plane": 0.53, "along c": 0.97}, "hole_density_of_states_mass_mₑ": 1.7, "effective_density_of_valence_states_at_300_K_per_cm3": 5.4e+19, "valence_top_at": "Γ", "distance_to_the_next_valence_band_eV": 0.0}, "ground_state": {"method": "r²SCAN", "program": "dft", "energy_above_hull_meV_per_atom": 9, "magnetic_order": "none"}, "notes_on_the_results": {"notes": ["Two bands meet at the valence top."]}, "run_times": {"this_property": ["r²SCAN single point with band energies, 6 runs (4 atoms, 108 k-points): from 3 s (bands at 1 k-point) to 13 s (bands at 254 k-points) on 4 vCPUs, summing to 52 s.", "BoltzTraP2, band interpolation and Boltzmann transport (4 atoms, 4 bands, 596 irreducible k-points): 9 s on 4 vCPUs (Intel Xeon).", "Together these used 4.1 vCPU-minutes."]}}